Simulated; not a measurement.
{"formula": "Ba5Ru2O10", "space_group": "P6_3/mmc", "property": "surface energy and band edges", "of": {"face": "(0 0 0 1)", "termination": "half a plane of O, with Ba at 0.28 Å beneath it as cut"}, "method": {"name": "r²SCAN on a slab, with HSE06 for the band edges that are marked so", "program": "dft", "known_error": "Magnets with a gap are untested, and on ten faces of other crystals ionisation energies were on average 0.8 eV too low in r²SCAN and 0.4 eV off in HSE06, and up to 1.7 and 1.1 too low."}, "notes": ["The slab was started in the crystal's magnetic order, and no other was tried at the face.", "The moments are sizes, for each element's outermost atoms, however deep those lie. Each is within a sphere whose radius is about 0.4 of its atom's shortest bond, so a change in that bond at the face changes the value by that alone.", "The cut leaves half of one plane on each side, and a face that ends in a whole plane can have very different values.", "The cut breaks 22.7 Ba–O (2.42 to 2.85 Å) bonds per nm², besides 9.7 Ba–O (3.45 to 3.46 Å) contacts, for the two new faces together.", "The slab's atoms weren't shaken in DFT, so any distortion that orders the orbitals at the face may have been missed. In our tests with a U on six faces whose ions have a choice of orbitals, shaking lowered two surface energies, by 12 and 23%.", "The slab is bare and stoichiometric. A learned potential (PET-OMat) chose its cut and starting positions, from which r²SCAN relaxed it, with its middle held. A reconstruction may have been missed.", "The remaining notes are on the crystal's structure and ground state.", "A real form can lie above another if it is made at high pressure or temperature. DFT can also misrank two forms, as r²SCAN puts rutile above anatase, and hcp Co above bcc.", "r²SCAN can choose the wrong magnetic order, or give one to a crystal that really has none."], "caution": "Some of these results are doubtful; see the notes after them.", "structure": {"cell": {"a": 5.968, "c": 17.892}, "sites": [["Ba", "2c", "1/3", "2/3", 0.25], ["Ba", "4e", 0, 0, 0.1355], ["Ba", "4f", "1/3", "2/3", 0.0156], ["Ru", "4f", "1/3", "2/3", 0.6733], ["O", "2a", 0, 0, 0], ["O", "6h", 0.813, 0.626, 0.25], ["O", "12k", 0.4878, 0.9756, 0.6165]], "relaxed_in": "r²SCAN", "starting_structure": "a measured one from the Crystallography Open Database", "slab": {"atoms": 136, "thickness_A": 35.8, "surface_cell": {"a": 5.97, "b": 10.33, "gamma": 90.0}}}, "values": {"surface_energy_J_per_m2": null, "ionisation_energy_eV": 2.79, "electron_affinity_eV": 1.51, "ionisation_energy_hse06_eV": 3.47, "electron_affinity_hse06_eV": 1.13, "gap_at_face_eV": 1.28, "tensile_surface_stress_averaged_over_directions_N_per_m": 1.4, "outer_atoms_move_out_from_slab_middle_A": {"O": -0.1}, "moment_within_spheres_of_topmost_atoms_μB": {"Ru": 1.4}, "their_moment_within_spheres_in_the_crystal_μB": {"Ru": 1.44}}, "ground_state": {"method": "r²SCAN", "program": "dft", "energy_above_hull_meV_per_atom": 9, "magnetic_order": "antiferromagnetic"}, "notes_on_the_results": {"notes": ["Relaxed in a learned potential, the crystal would itself distort in this face's cell. That may have lowered the surface energy by up to 0.09 J/m², so it isn't given as a value. The slab's free planes may have distorted too, so its other values are less sure.", "Relaxing forms new Ba–O bonds of 2.32 Å in place of severed ones.", "The remaining notes are on the crystal's structure and ground state.", "The crystal lies 9 meV per atom above another structure of this formula, one built by analogy with a form of Ba₅Nb₂O₁₀, in space group C222_1.", "Without a U, the gap in r²SCAN of a compound with moments on an open d shell can be several times too narrow.", "The ground state leaves out spin–orbit coupling, which is strong on Ru, and can change or remove the moments, and with them the order and any gap."]}, "run_times": {"this_property": ["The learned potential PET-OMat, first guess at the structure, which DFT may not use (68 atoms): 8 s on 4 vCPUs (Intel Xeon).", "The learned potential PET-OMat, screening and relaxations of candidate slabs, 4 runs: from 2.7 min (at most 96 atoms, 1 face) to 8.8 min (at most 200 atoms, 3 faces) on 16 vCPUs (AMD EPYC), summing to 20 min.", "r²SCAN relaxation in a fixed cell, 4 runs (spin-polarised, cell with vacuum): from 5.8 min (68 atoms, 3 k-points, 7 steps) to 93 min (136 atoms, 6 k-points, 9 steps) on 16 vCPUs (AMD EPYC), summing to 2.2 h.", "r²SCAN relaxation in a fixed cell, 2 runs (spin-polarised, cell with vacuum): 89 min (204 atoms, 2 k-points, 11 steps) and 1.7 h (136 atoms, 8 k-points, 9 steps) on 32 vCPUs.", "r²SCAN single point, 3 runs (spin-polarised, cell with vacuum): from 7.1 min (136 atoms, 4 k-points) to 13 min (204 atoms, 4 k-points) on 32 vCPUs, summing to 33 min.", "r²SCAN single point, 8 runs (spin-polarised): from 1.8 min (68 atoms, 3 k-points, cell with vacuum) to 89 min (136 atoms, 8 k-points, cell with vacuum) on 16 vCPUs (AMD EPYC), summing to 1.8 h.", "r²SCAN single point with band energies, 2 runs (spin-polarised, cell with vacuum): 31 min (136 atoms, 10 k-points, bands at 18 k-points) and 54 min (204 atoms, 4 k-points, bands at 12 k-points) on 32 vCPUs (AMD EPYC).", "r²SCAN single point with band energies, 2 runs (spin-polarised): 80 s (68 atoms, 6 k-points, bands at 1 k-point) and 2.1 h (136 atoms, 8 k-points, bands at 18 k-points, cell with vacuum) on 16 vCPUs (AMD EPYC).", "HSE06 single point with band energies (68 atoms, 6 k-points, bands at 3 k-points, spin-polarised): 23 min on 32 vCPUs (AMD EPYC).", "HSE06 single point, 2 runs (68 atoms, spin-polarised, cell with vacuum): 26 min (3 k-points) and 45 min (6 k-points) on 32 vCPUs (AMD EPYC).", "Together these used 318 vCPU-hours.", "These runs were for 3 cuts of its faces together."]}}